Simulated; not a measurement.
{"formula": "TeSe", "space_group": "I4/mmm", "property": "relaxed structure and formation energy", "method": {"name": "r²SCAN+rVV10", "program": "dft"}, "notes": ["A learned potential took the relaxation's first steps, and DFT finished it. No distortion of lower symmetry was looked for, except any that an order of spins or orbitals brings, so the crystal may be unstable against one.", "The values with spin–orbit coupling rest on a further run, with no atom moved. All the others leave it out.", "The hull is built from a list of measured and predicted phases of these elements, in the same method. Most of those were relaxed by a learned potential and then loosely by DFT, which in a few left the potential's cell as it was.", "The states at the Fermi level are averaged over about 0.1 eV.", "The formation energy is relative to trigonal Te and trigonal Se."], "values": {"formation_energy_eV_per_atom": 0.072, "energy_above_hull_meV_per_atom": 88, "cohesive_energy_eV_per_atom": 2.53, "band_gap_eV": 0.0, "states_at_fermi_level_per_eV_per_atom": 0.34, "unenhanced_sommerfeld_coefficient_mJ_per_K2_per_mol_of_atoms": 0.8, "density_g_per_cm3": 6.3, "volume_Å3_per_atom": 27.23, "magnetic_order": "none", "formation_energy_with_spin_orbit_eV_per_atom": 0.07, "band_gap_with_spin_orbit_eV": 0.0, "states_at_fermi_level_with_spin_orbit_per_eV_per_atom": 0.35, "dimensions_of_bonding": 3, "is_polar": false, "nearest_neighbours_Å": {"Te–Se": 2.91}, "neighbours": {"Te": "5 Se (4 at 2.91 and 1 at 3.27 Å) and 1 Te at 3.02 Å", "Se": "5 Te (4 at 2.91 and 1 at 3.27 Å)"}, "lowest_mixture_of_other_formulas": [{"formula": "Te2Se", "space_group": "C2", "share_of_atoms": 0.5, "formation_energy_eV_per_atom": -0.019, "structure_is_from": "our own calculations"}, {"formula": "TeSe2", "space_group": "C2", "share_of_atoms": 0.5, "formation_energy_eV_per_atom": -0.014, "structure_is_from": "the Materials Project"}], "energy_above_that_mixture_meV_per_atom": 88}, "measured": ["Measured on Se0.5Te0.5 (alloy, P3121): optical gap 0.75 eV (approximate, nominal composition, optical absorption)."], "structure": {"cell": {"a": 4.1, "c": 12.959}, "sites": [["Te", "4e", 0, 0, 0.1166], ["Se", "4e", 0, 0, 0.3687]], "relaxed_in": "r²SCAN+rVV10", "before_relaxation": {"source": "a calculated one from the Alexandria database", "space_group": "I4/mmm", "cell": {"a": 4.138, "c": 13.116}, "sites": [["Te", "4e", 0, 0, 0.1169], ["Se", "4e", 0, 0, 0.368]]}}, "notes_on_the_results": {"notes": ["Through its 5 Se, Te shares edges with 8 Te, and corners with 4 Te (Te–Se–Te 173°).", "Another structure of this formula, one from the Materials Project in space group P1, whose strongest bonds, judged by their lengths, form chains, lies 86 meV per atom below the crystal. That structure has a formation energy of −0.015 eV per atom and 30.1 Å³ per atom, and is listed with 6 atoms in its primitive cell. On its own mesh of k-points, that structure's gap is 0.8 eV in r²SCAN+rVV10 (a full calculation, which looks between those k-points, may find it up to 1 eV narrower, or closed).", "No moments survive from a start with parallel spins."], "on_the_method": {"known_error": "On compounds with a large volume per atom in our tests, it missed measured formation enthalpies by 0.06 eV per atom and volumes by 1.7% on average. Its competing phases and elements may have used any of our builds. Put on one zero, their energies agreed within 0.13 meV per atom in nine of ten, but about one magnetic run in fifty ended in another state."}}, "run_times": {"relaxation_and_ground_state": ["The learned potential PET-MAD, first guess at the structure, which DFT may not use (4 atoms): 11 s on 4 vCPUs (Intel Xeon).", "r²SCAN+rVV10 single point, 3 runs (4 atoms): from 6 s (288 k-points, light settings) to 8 s (288 k-points, spin-polarised, light settings) on 4 vCPUs (AMD EPYC), summing to 22 s.", "r²SCAN+rVV10 relaxation (4 atoms, 400 k-points, 6 steps): 19 s on 4 vCPUs (AMD EPYC).", "r²SCAN+rVV10 relaxation (4 atoms, 1,944 k-points, 4 steps): 11 s on 16 vCPUs (AMD EPYC).", "r²SCAN+rVV10 single point with band energies (4 atoms, 400 k-points, bands at 184 k-points): 14 s on 4 vCPUs (AMD EPYC).", "r²SCAN+rVV10 single point with density of states (4 atoms, 1,176 k-points): 16 s on 4 vCPUs (AMD EPYC).", "r²SCAN+rVV10+SOC single point with density of states (4 atoms, 1,176 k-points): 16 s on 16 vCPUs (AMD EPYC).", "Together these used 13 vCPU-minutes."]}}